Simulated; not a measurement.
{"film": "Mo", "face": "Mo(110)", "precursor": "MoOF4", "co_reactants": ["chd"], "abbreviations": {"chd": "1,3-cyclohexadiene, C6H8"}, "about": "A calculated cycle of thermal atomic layer deposition (ALD), in growth on one face of the film itself, so it says nothing of nucleation on another material. Its values are calculated, and use a measurement only where they say so. The precursor and the process may never have been tried, and volatility wasn't calculated. * marks an adsorbed species, (g) a gas and (s) a solid. Formulas show which atoms are joined, and no multiple bonds.", "caveat": "In rev-vdW-DF2's tests of this slab with Cl, CO and an adatom, a finer k-mesh than the energies' moved an energy of adsorption by up to 0.03 eV (1.5%), a wider cell (where the site was the same) by 0.02 eV (0.8%), and more held layers by 0.02 eV (0.9%), where the percentages are of those energies' mean size. ", "series": ["Thermal ALD on Mo(110) with chd, in which the metal's precursor changes", "Thermal ALD on Mo(110) from MoOF4, in which the co-reactant changes", "Thermal ALD from MoOF4 and chd, in which the film or its face changes"], "conditions": "MoOF4 at 10 Pa for 2 s, then chd at 100 Pa for 10 s, each followed by 5 s in vacuum.", "method": {"slab": "The slab was cut from the crystal at rev-vdW-DF2's lattice (a = 3.149 Å), and is 6.7 Å thick, with its lowest 50% of atoms held.", "dft": "Plane-wave PAW DFT in our DFT code. Each adsorbed fragment and each step was calculated alone on a slab about 11 to 14 Å wide. Learned potentials proposed poses and paths, and rev-vdW-DF2 gave the structures and the adsorbates' harmonic vibrations. r²SCAN+rVV10, optB88-vdW and RPBE are single points on those. optB88-vdW is close kin to rev-vdW-DF2, so their agreement shows little. RPBE has no dispersion, and can leave a molecule unbound on those structures, which acts as a false barrier to its landing, so its kinetics means little for bulky precursors.", "network": "The steps were listed by rule: the loss of each ligand, the scissions of small fragments, chosen transfers of H and of ligands, and the ways to volatile products. A step outside that list may be faster. A metal complex or silane that any of our cycles doses is taken only in the pose in which it lands, even where a step makes it on the face. Some have a form that is lower by 0.2 to about 2 eV, so such a step can be far too slow. A larger ligand breaks down only by the one or two routes that a rough search with the learned potential PET-MAD found easiest, and takes H in one order. That choice matters: for one Ru precursor, adding other cycles' carbon fragments cut the growth 7 to 600 times, and the precursor's own deposition thousands of times.", "rates": "Harmonic transition-state theory, on the adsorbates' own modes less a saddle's lowest, with those under 50 cm⁻¹ raised to that, and ideal gases with their full entropy. There's no tunnelling, and equivalent paths count once. Diffusion and a molecule's landing in its adsorbed state are assumed to have no barrier. An atom joins or leaves a solid, with no barrier, as a bare adatom. On a flat face a lone one usually lies well above the solid, so the last ligand may leave more easily at a real step or island. A metal atom can also do so with one of the face's O, as at a kink, and in a further run with one halogen. Either can give etching, which may or may not be real. Where DFT's layers of a compound film's own elements, or of Al or Zn, gather into islands, atoms also pass straight between those and the solids, which can speed etching as well as growth, though a step's values are a lone adatom's. Other atoms first have to leave theirs.", "simulation": "Our own mean-field rate equations, with 15 sites a nm² and nothing fitted to measurements, ran from the clean face for up to 100 cycles. Residues can go on building up for thousands, so even a growth that isn't marked as still changing may later fall, or stop. By-products never return, one with a metal, Si or B but no C or H leaves no faster than its vapour pressure in that functional allows (where it isn't also a reactant, and the calculated solids and 100 Pa of O2 can make it up; RPBE's is often many powers of ten above the others', and can give false etching), and the face keeps its structure. In a cycle, residues stay on top and block the face, and a solid that their chemical potentials favour is only noted. The precursor was also run by itself, on the steps that all its cycles on this face share, and once more with its metal's carbides, nitrides, oxides and phosphides free to grow and one atomic layer of the film within reach. Any carbon of its own can also become graphite, with no barrier, in a third such run, and in no other. In those three its own O, and its N except on a nitride, are crowded as its other fragments are. No other solid has a surface of its own, so the model can miss the growth of an oxide that ends a real window. The cycles ended sooner only where they repeated exactly, or were very slow to integrate. Any others are marked as still changing if their deposit varied by over 5% plus 0.005 atoms a nm² in the last 30, unless they swing. A swing's mean can depend on the time steps. Bare foreign adatoms that are under 1e-20 a site name no solid, unless the face also holds islands of them, or bare carbon chains.", "crowding": "A fragment's binding weakens as in DFT's layers of it, or of one with the same two or more atoms other than H, and steeply beyond the densest, which a small cell can make too sharp for a large ligand. Any other, and NH3, is raised by the layer's spreading pressure times its van der Waals footprint, and if it's volatile by at most its binding. Any attraction in DFT's layers is left out, unless single atoms gather into islands. A gas with a calculated vapour pressure counts as volatile above 1e-4 Pa, a sharp switch that can itself start or stop the growth. Only this cycle's own layers lend their curves, so another cycle on this face may crowd the same fragment differently. A molecule that may lie on top of the layer takes almost no room, so one that evaporates slowly can pile up past a layer. A metal complex's saddle is raised as its reactants are, and any other by the mean of its two sides. There are no hydrogen bonds between unlike species, so NH3 and H2O are hindered too much. In 5678 of our rev-vdW-DF2 calculations of a fragment or a saddle in a layer of another, made after this rule was chosen, the mean rise was 0.52 eV, and 0.80 eV by this rule, whose mean error was 0.50 eV (77% of the rises' mean size). 40% of those layers were of O, CO, Cl or F, and 75% on pure metals. A full layer can jam, since a step's products need their whole size in it, which can give a false lack of growth. Growth can be very sensitive to those sizes: making one residue 7% smaller cut one cycle's a hundredfold, and giving fragments that differ only in H their own sizes, in place of one, moved some onsets by over 200 K, in several functionals alike. The model also assumes that H crowds only H, that bare metal atoms crowd only each other, that a co-reactant's own O, N, halogen, Si, B, Al or Zn species crowd only each other (but for O beside a halide or oxide precursor), and that all the rest crowd each other. In DFT's layers those groups do crowd each other. The assumption stands in for a real layer's defects and for reactions on top of it, so the groups' amounts can add up to more than a real face holds. One further run has a single group. Where a layer was calculated in two cells, and its lone fragment binds more strongly in the wider one than in the narrower, that gain is left out, as is any smaller repulsion."}, "checks_against_measurements": ["This model missed our pass mark against published processes (70% of each outcome right, and temperatures within 50 K, better than guessing their median and 75% in order). So did an earlier version, whose cases guided its changes. It ran at its own doses, on flat faces, and is fitted to no case, but wasn't built blind to any. Growth counted, self-limited or not, at any temperature that the paper tried, unless one foreign solid stayed favoured. The figures are rev-vdW-DF2's. Its new cases are too few for a pass. Of 6 processes that grew the metal, it grew it in 3, but all of those are just old cases with one more dose. In 6 that grew an oxide or a nitride, it grew no metal, but nothing else either. For 7 precursors, its temperatures of decomposition were a mean 219 K from the published ones (42% of the absolute temperature; +162 K with its sign), or 120 K (23%; +40 K) if their carbon can become graphite, against 85 K for guessing their median. Many of the published ones are only upper bounds, and one is disputed. On the old cases, which are no test of the changes, it grew the metal in 19 of the 24 that did (RPBE in 4, and rev-vdW-DF2 in 2 if every adsorbate crowds every other), and wrongly in 3 of the 11 that didn't. It was off by 78 K (16%; +58 K) in 18 lowest reported temperatures of growth, against 47 K for guessing, and by 267 K (50%; +255 K) in 8 of decomposition, or 126 K (24%; +37 K) with graphite, against 86 K. Temperatures outside 50 to 650 °C count as those ends, and without graphite 9 of the 15 precursors didn't decompose below 650 °C. Most of the processes that grew the metal burn the ligands of Ru, Rh or Ir, and none confirms the model's growth from a chloride, or of a silicide or an aluminide.", "Against the tabulated enthalpies of 26 whole reactions of 12 precursors (halides, carbonyls and RuO₄), for each molecule of precursor, the mean absolute error was 1.57 eV (47% of the mean size) in rev-vdW-DF2, 1.59 (47%) in r²SCAN+rVV10, 1.94 (57%) in optB88-vdW and 1.76 (52%) in RPBE. Every one was too far uphill in every method, so the methods' spread doesn't show this error. VASP repeated three of them in all but RPBE, and was a further 0.05 to 0.36 eV uphill (2% to 13% of the error). In rev-vdW-DF2, 93 differences between them of over 0.3 eV (5.1 on average) were 15% off, and 95% had the right sign. So rev-vdW-DF2 missed our pass mark (0.5 eV and 15%). For 3 that burn two precursors' ligands, the mean absolute error was 5.53 eV (8.9% of the mean size) in rev-vdW-DF2, 4.46 (7.1%) in r²SCAN+rVV10, 5.67 (9.1%) in optB88-vdW and 4.88 (7.8%) in RPBE. So rev-vdW-DF2 missed our pass mark (the same).", "Against 15 barriers of small molecules on Ru, Rh, Ir and NiAl, derived from measurements (three are those of functionals that match molecular beams, one of them RPBE), the mean absolute error was 0.41 eV (46% of the mean size) in rev-vdW-DF2, 0.50 (55%) in r²SCAN+rVV10, 0.35 (39%) in optB88-vdW and 0.16 (18%) in RPBE. On average rev-vdW-DF2 put the 7 from the gas 0.56 eV (77%) too low, the 5 splittings on the surface 0.29 eV (31%) too low and the 3 recombinations 0.28 eV (22%) too high. In rev-vdW-DF2, 29 differences between them of over 0.2 eV (0.87 on average) were 58% off, and 86% had the right sign. So rev-vdW-DF2 missed our pass mark (0.2 eV and 25%, with differences under 50% off and 85% right in sign). RPBE met it. Trends between faces are barely tested. No measured case had a halogen, a precursor or a large ligand, or was on Mo or a silicide.", "Against 9 binding energies of H, O and small molecules on Ru, Rh and Ir, derived from measurements, the mean absolute error was 0.33 eV (29% of the mean size) in rev-vdW-DF2, 0.49 (43%) in r²SCAN+rVV10, 0.33 (29%) in optB88-vdW and 0.29 (25%) in RPBE. In rev-vdW-DF2, all of them were too strong. RPBE's error is mostly that of NH₃ and two alkanes, which it binds too weakly or not at all. In rev-vdW-DF2, 7 differences between them of over 0.2 eV (0.61 on average) were 25% off, and 100% had the right sign. So rev-vdW-DF2 missed our pass mark (0.2 eV and 25%, with differences under 50% off and 85% right in sign). Trends between faces are barely tested. No measured case had a halogen, a precursor or a large ligand, or was on Mo or a compound."], "this_network": {"fragments": 105, "steps": {"with a saddle": 171, "with no saddle on their lowest proposed path": 2, "with an estimated top": 3, "dropped, since a fragment of theirs falls apart by itself": 1}, "layers": 11}, "how_steps_are_given": "Each functional's list is the reaction energy and the barrier (electronic, in eV), and log10 of the rate constant per second at 200, 300 and 400 °C. All are for the bare face, and count from reactants that lie apart, so crowding changes them. A rate is the constant times each reactant's coverage, and a landing's is for one site at its dose's pressure. The bonds and the prefactor are rev-vdW-DF2's, and the prefactor goes with the electronic barrier at 300 °C. The lists of fastest steps rank only scissions, chosen transfers and desorption, and not additions or most other reverse steps, which may be faster.", "cycle": {"simulation": "rev-vdW-DF2's at 400 °C", "outcome": "no growth of Mo, with solid MoO2 favoured", "route": "A closed route for one unit of film, which doesn't run at any useful rate. It's pieced together from the commonest steps in any of that simulation's cycles, with a preference for taking up a co-reactant and for ordinary by-products.", "net": {"reaction": "MoOF4(g) + 3/16 chd(g) → Mo(s) + 1/8 CF4(g) + CF2O(g) + 3/2 HF(g)", "electronic energy, and free energy at 200, 300 and 400 °C with each gas at 1 bar, in eV": {"rev-vdW-DF2": [3.1, 2.14, 1.94, 1.75], "r²SCAN+rVV10": [3.18, 2.21, 2.02, 1.83], "optB88-vdW": [3.42, 2.45, 2.26, 2.07], "RPBE": [3.27, 2.3, 2.11, 1.92]}, "agreement": "The functionals agree on the sign at 300 °C, where they differ by up to 0.32 eV, or 15% of its mean size.", "by_other_methods": {"about": "Enthalpy at 298 K, partly from measurement. The gases and the solid's free atoms are in each method, in Gaussians, with rev-vdW-DF2's vibrations. The atoms condense by their elements' measured enthalpies of sublimation (CRC Handbook, 2000), and a compound forms from its elements in rev-vdW-DF2. It has no spin–orbit coupling, whose lowering of a heavy atom would put deposition further downhill. No rate or simulation uses it. Against the tabulated enthalpies of 12 reductions of gaseous halides and oxides by H₂, the mean absolute error was 0.46 eV (20% of the mean size) in ωB97M-V, 0.55 (23%) in ωB97M(2) and 0.35 (15%) in CCSD(T). So ωB97M-V missed our pass mark (0.5 eV and 15%). On the 26 reactions by which the slabs' methods were checked, the mean absolute error was 0.72 eV (21% of the mean size) in ωB97M-V, 0.85 (25%) in ωB97M(2) and 0.32 (9.4%) in CCSD(T). On the 3 that burn ligands, the mean absolute error was 1.68 eV (2.7% of the mean size) in ωB97M-V, 1.68 (2.7%) in ωB97M(2) and 0.32 (2.1%) in CCSD(T) (on the 1 that gave a value). No scored case had Rh or Ir.", "enthalpy_at_25_°C_eV": {"CCSD(T)": 1.42, "ωB97M-V": 1.29, "ωB97M(2)": 1.98}}}, "doses": [{"dose": "MoOF4", "sum": "MoOF4(g) → Mo(s) + 4 F* + O*", "steps": [{"step": "MoOF4(g) → MoOF4*", "rev-vdW-DF2": [-3.61, 0.0, 3.8, 3.7, 3.7], "r²SCAN+rVV10": [-4.19, 0.0, 3.8, 3.7, 3.7], "optB88-vdW": [-3.7, 0.0, 3.8, 3.7, 3.7], "RPBE": [-2.01, 0.0, 3.8, 3.7, 3.7]}, {"step": "MoOF4* → MoOF3* + F*, with no saddle by assumption", "note": "Many starts of MoOF4* fell apart as they relaxed on the learned potential PET-MAD, so the simulation lets it split and rejoin with no saddle, beside any path that has one. DFT didn't test that.", "reaction_energy_eV": {"rev-vdW-DF2": -0.59, "r²SCAN+rVV10": -0.57, "optB88-vdW": -0.61, "RPBE": -0.79}}, {"step": "MoOF3* → MoOF2* + F*", "rev-vdW-DF2": [-0.16, 0.44, 8.0, 8.8, 9.4], "r²SCAN+rVV10": [-0.23, 0.38, 8.7, 9.4, 9.9], "optB88-vdW": [-0.16, 0.41, 8.3, 9.1, 9.6], "RPBE": [0.0, 0.64, 5.9, 7.0, 7.9], "bonds_at_the_saddle": "Mo–F 2.38 Å", "log10_prefactor": 12.7}, {"step": "MoOF2* → MoOF* + F*", "rev-vdW-DF2": [-0.32, 0.49, 7.6, 8.5, 9.1], "r²SCAN+rVV10": [-0.36, 0.48, 7.7, 8.6, 9.2], "optB88-vdW": [-0.32, 0.47, 7.8, 8.6, 9.2], "RPBE": [-0.27, 0.53, 7.1, 8.1, 8.8], "bonds_at_the_saddle": "Mo–F 2.51 Å", "log10_prefactor": 12.8}, {"step": "MoOF* → MoF* + O*", "rev-vdW-DF2": [-0.1, 0.67, 5.5, 6.8, 7.6], "r²SCAN+rVV10": [-0.15, 0.67, 5.6, 6.8, 7.7], "optB88-vdW": [-0.11, 0.65, 5.8, 7.0, 7.9], "RPBE": [-0.21, 0.56, 6.7, 7.7, 8.5], "bonds_at_the_saddle": "Mo–O 3.62 Å", "log10_prefactor": 12.7}, {"step": "MoF* → Mo* + F*", "rev-vdW-DF2": [0.16, 0.58, 6.5, 7.6, 8.3], "r²SCAN+rVV10": [0.12, 0.62, 6.1, 7.2, 8.0], "optB88-vdW": [0.13, 0.55, 6.8, 7.8, 8.5], "RPBE": [0.41, 0.72, 5.0, 6.3, 7.3], "bonds_at_the_saddle": "Mo–F 2.80 Å", "log10_prefactor": 12.7}, {"step": "Mo* → Mo(s)", "reaction_energy_eV": {"rev-vdW-DF2": -1.12, "r²SCAN+rVV10": -1.18, "optB88-vdW": -1.03, "RPBE": -0.99}}]}, {"dose": "chd", "sum": "3/16 chd(g) + 4 F* + O* → 1/8 CF4(g) + CF2O(g) + 3/2 HF(g)", "steps": [{"step": "chd(g) → chd*", "times": "3/16", "rev-vdW-DF2": [-2.67, 0.0, 5.0, 4.9, 4.9], "r²SCAN+rVV10": [-3.04, 0.0, 5.0, 4.9, 4.9], "optB88-vdW": [-2.45, 0.0, 5.0, 4.9, 4.9], "RPBE": [-1.0, 0.0, 5.0, 4.9, 4.9]}, {"step": "chd* + O* → cyclo[CH(O)CH2CH2CHCHCH]*", "times": "3/16", "rev-vdW-DF2": [1.32, 1.68, -5.2, -2.0, 0.3], "r²SCAN+rVV10": [1.42, 1.81, -6.6, -3.1, -0.7], "optB88-vdW": [1.32, 1.61, -4.5, -1.4, 0.8], "RPBE": [1.32, 1.65, -4.9, -1.7, 0.5], "bonds_at_the_saddle": "O–C 1.81 Å", "log10_prefactor": 12.8}, {"step": "cyclo[CH(O)CH2CH2CHCHCH]* → cyclo[CH(O)CH2CHCHCHCH]* + H*", "times": "3/16", "rev-vdW-DF2": [-0.57, 0.22, 11.8, 12.0, 12.2], "r²SCAN+rVV10": [-0.68, 0.24, 11.6, 11.8, 12.0], "optB88-vdW": [-0.55, 0.26, 11.3, 11.6, 11.9], "RPBE": [-0.4, 0.29, 11.0, 11.4, 11.6], "bonds_at_the_saddle": "C–H 1.52 Å", "log10_prefactor": 13.9}, {"step": "cyclo[CH(O)CH2CHCHCHCH]* → cyclo[CCH2CH(O)CHCHCH]* + H*", "times": "3/16", "rev-vdW-DF2": [-0.39, 0.6, 8.1, 9.0, 9.6], "r²SCAN+rVV10": [-0.43, 0.65, 7.5, 8.5, 9.2], "optB88-vdW": [-0.35, 0.65, 7.5, 8.5, 9.3], "RPBE": [-0.35, 0.63, 7.7, 8.7, 9.4], "bonds_at_the_saddle": "C–H 1.60 Å", "log10_prefactor": 14.2}, {"step": "cyclo[CCH2CH(O)CHCHCH]* → cyclo[CCHCH(O)CHCHCH]* + H*", "times": "3/16", "rev-vdW-DF2": [-0.27, 0.46, 9.7, 10.3, 10.8], "r²SCAN+rVV10": [-0.27, 0.51, 9.2, 9.9, 10.4], "optB88-vdW": [-0.23, 0.54, 8.8, 9.6, 10.2], "RPBE": [-0.27, 0.46, 9.7, 10.3, 10.8], "bonds_at_the_saddle": "C–H 1.56 Å", "log10_prefactor": 14.4}, {"step": "cyclo[CCHCH(O)CHCHCH]* → cyclo[CCCH(O)CHCHCH]* + H*", "times": "3/16", "rev-vdW-DF2": [-0.09, 1.11, 2.7, 4.6, 5.9], "r²SCAN+rVV10": [-0.18, 1.14, 2.4, 4.4, 5.7], "optB88-vdW": [-0.05, 1.17, 2.1, 4.1, 5.5], "RPBE": [-0.04, 1.16, 2.2, 4.2, 5.6], "bonds_at_the_saddle": "C–H 1.49 Å", "log10_prefactor": 14.4}, {"step": "cyclo[CCCH(O)CHCHCH]* → CHCHCHCCCHO*", "times": "3/16", "rev-vdW-DF2": [-0.7, 0.86, 5.1, 6.6, 7.6], "r²SCAN+rVV10": [-0.77, 0.92, 4.5, 6.1, 7.2], "optB88-vdW": [-0.74, 0.91, 4.6, 6.2, 7.3], "RPBE": [-0.74, 0.93, 4.4, 6.0, 7.1], "bonds_at_the_saddle": "C–C 1.95 Å", "log10_prefactor": 14.2}, {"step": "CHCHCHCCCHO* → CHCCCHO* + C2H2*", "times": "3/16", "rev-vdW-DF2": [-0.95, 0.42, 9.4, 10.0, 10.5], "r²SCAN+rVV10": [-1.11, 0.38, 9.8, 10.4, 10.8], "optB88-vdW": [-0.84, 0.55, 8.0, 8.9, 9.6], "RPBE": [-0.95, 0.51, 8.4, 9.2, 9.8], "bonds_at_the_saddle": "C–C 1.92 Å", "log10_prefactor": 13.7}, {"step": "CHCCCHO* → CCCHO* + CH*", "times": "3/16", "rev-vdW-DF2": [-0.43, 0.72, 5.7, 7.0, 7.9], "r²SCAN+rVV10": [-0.51, 0.74, 5.4, 6.7, 7.7], "optB88-vdW": [-0.47, 0.71, 5.7, 7.0, 7.9], "RPBE": [-0.49, 0.72, 5.6, 6.9, 7.8], "bonds_at_the_saddle": "C–C 1.97 Å", "log10_prefactor": 13.3}, {"step": "CCCHO* → HCO* + C2*", "times": "3/16", "rev-vdW-DF2": [-0.46, 0.86, 5.1, 6.6, 7.7], "r²SCAN+rVV10": [-0.54, 0.83, 5.5, 6.9, 7.9], "optB88-vdW": [-0.47, 0.89, 4.8, 6.4, 7.5], "RPBE": [-0.44, 0.94, 4.3, 6.0, 7.1], "bonds_at_the_saddle": "C–C 2.04 Å", "log10_prefactor": 14.2}, {"step": "C2H2* → 2 CH*", "times": "3/16", "rev-vdW-DF2": [-0.02, 1.07, 2.5, 4.4, 5.8], "r²SCAN+rVV10": [-0.13, 1.07, 2.5, 4.4, 5.8], "optB88-vdW": [-0.04, 1.06, 2.6, 4.5, 5.8], "RPBE": [-0.05, 1.07, 2.5, 4.4, 5.8], "bonds_at_the_saddle": "C–C 2.02 Å", "log10_prefactor": 13.8}, {"step": "C2* + O* → CCO*", "times": "3/16", "rev-vdW-DF2": [2.17, 2.7, -15.2, -10.2, -6.7], "r²SCAN+rVV10": [2.36, 2.87, -17.0, -11.7, -8.0], "optB88-vdW": [2.22, 2.74, -15.7, -10.6, -7.0], "RPBE": [1.98, 2.7, -15.2, -10.2, -6.7], "bonds_at_the_saddle": "C–O 1.58 Å", "log10_prefactor": 13.5}, {"step": "CCO* → CO* + C*", "times": "3/16", "rev-vdW-DF2": [-0.3, 0.84, 4.9, 6.4, 7.5], "r²SCAN+rVV10": [-0.37, 0.89, 4.4, 6.1, 7.2], "optB88-vdW": [-0.3, 0.79, 5.4, 6.9, 7.9], "RPBE": [-0.23, 0.64, 7.0, 8.2, 9.1], "bonds_at_the_saddle": "C–C 1.78 Å", "log10_prefactor": 13.9}, {"step": "CH* + O* → HCO*", "times": "9/16", "rev-vdW-DF2": [1.84, 2.14, -9.7, -5.7, -2.9], "r²SCAN+rVV10": [2.01, 2.3, -11.4, -7.1, -4.1], "optB88-vdW": [1.86, 2.13, -9.7, -5.7, -2.9], "RPBE": [1.83, 2.15, -9.9, -5.8, -3.0], "bonds_at_the_saddle": "C–O 1.76 Å", "log10_prefactor": 13.1}, {"step": "HCO* → CO* + H*", "times": "3/4", "rev-vdW-DF2": [-0.12, 0.67, 7.5, 8.6, 9.4], "r²SCAN+rVV10": [-0.16, 0.69, 7.3, 8.4, 9.2], "optB88-vdW": [-0.1, 0.7, 7.2, 8.3, 9.2], "RPBE": [-0.27, 0.53, 9.0, 9.8, 10.4], "bonds_at_the_saddle": "C–H 1.42 Å", "log10_prefactor": 14.5}, {"step": "CO* + F* → CFO*", "times": "15/16", "rev-vdW-DF2": [1.31, 1.49, -3.8, -1.1, 0.9], "r²SCAN+rVV10": [1.4, 1.63, -5.3, -2.3, -0.2], "optB88-vdW": [1.39, 1.53, -4.3, -1.5, 0.5], "RPBE": [1.35, 1.54, -4.3, -1.5, 0.5], "bonds_at_the_saddle": "C–F 1.61 Å", "log10_prefactor": 12.0}, {"step": "C* + F* → CF*", "times": "3/16", "rev-vdW-DF2": [1.49, 2.12, -9.5, -5.5, -2.8], "r²SCAN+rVV10": [1.68, 2.38, -12.2, -7.8, -4.7], "optB88-vdW": [1.52, 2.14, -9.6, -5.7, -2.9], "RPBE": [1.19, 1.95, -7.6, -4.0, -1.5], "bonds_at_the_saddle": "C–F 1.71 Å", "log10_prefactor": 13.1}, {"step": "CF* + F* → CF2*", "times": "1/8", "note": "Its lowest proposed path had no saddle. Any further barrier is the height of a pose on that path over the lowest one.", "rev-vdW-DF2": [2.37, 2.41, -12.8, -8.3, -5.2], "r²SCAN+rVV10": [2.53, 2.55, -14.4, -9.6, -6.3], "optB88-vdW": [2.4, 2.45, -13.2, -8.7, -5.5], "RPBE": [2.34, 2.38, -12.5, -8.1, -5.0], "log10_prefactor": 12.8}, {"step": "CF2* + F* → CF3*", "times": "1/8", "note": "In DFT further bonds parted beyond its top.", "rev-vdW-DF2": [1.0, 1.09, 0.5, 2.6, 4.1], "r²SCAN+rVV10": [1.08, 1.21, -0.8, 1.5, 3.2], "optB88-vdW": [1.02, 1.1, 0.5, 2.6, 4.0], "RPBE": [0.84, 0.92, 2.4, 4.1, 5.4], "bonds_at_the_saddle": "C–F 1.76 Å", "log10_prefactor": 12.2}, {"step": "CF3* + F* → CF4*", "times": "1/8", "rev-vdW-DF2": [1.81, 2.87, -17.0, -11.6, -7.8], "r²SCAN+rVV10": [1.99, 3.14, -19.9, -14.0, -9.8], "optB88-vdW": [1.93, 2.93, -17.7, -12.1, -8.3], "RPBE": [1.12, 2.45, -12.6, -7.9, -4.7], "bonds_at_the_saddle": "C–F 1.87 Å", "log10_prefactor": 13.6}, {"step": "CF4* → CF4(g)", "times": "1/8", "rev-vdW-DF2": [0.14, 0.14, 13.0, 13.1, 13.1], "r²SCAN+rVV10": [0.2, 0.2, 12.9, 13.1, 13.1], "optB88-vdW": [0.2, 0.2, 12.9, 13.1, 13.1], "RPBE": [-0.07, 0.0, 13.0, 13.1, 13.1], "log10_prefactor": 14.3}, {"step": "CF* + O* → CFO*", "times": "1/16", "rev-vdW-DF2": [1.55, 1.88, -7.0, -3.5, -1.0], "r²SCAN+rVV10": [1.6, 1.99, -8.2, -4.5, -1.9], "optB88-vdW": [1.59, 1.89, -7.1, -3.6, -1.1], "RPBE": [1.55, 1.91, -7.3, -3.7, -1.2], "bonds_at_the_saddle": "O–C 1.75 Å", "log10_prefactor": 13.0}, {"step": "CFO* + F* → CF2O*", "note": "Its lowest proposed path had no saddle. Any further barrier is the height of a pose on that path over the lowest one.", "rev-vdW-DF2": [1.84, 1.84, -6.9, -3.4, -0.9], "r²SCAN+rVV10": [1.97, 1.97, -8.3, -4.5, -1.9], "optB88-vdW": [1.85, 1.85, -7.1, -3.5, -1.0], "RPBE": [1.74, 1.74, -5.9, -2.5, -0.2], "log10_prefactor": 12.8}, {"step": "CF2O* → CF2O(g)", "rev-vdW-DF2": [1.42, 1.42, 1.8, 4.4, 6.1], "r²SCAN+rVV10": [1.67, 1.67, -0.9, 2.2, 4.3], "optB88-vdW": [1.48, 1.48, 1.2, 3.8, 5.7], "RPBE": [0.5, 0.5, 11.6, 12.4, 13.0], "log10_prefactor": 16.8}, {"step": "F* + H* → HF*", "times": "3/2", "rev-vdW-DF2": [1.68, 1.78, -4.8, -1.6, 0.7], "r²SCAN+rVV10": [1.88, 1.99, -7.1, -3.4, -0.9], "optB88-vdW": [1.73, 1.84, -5.5, -2.2, 0.2], "RPBE": [1.46, 1.62, -3.2, -0.2, 1.9], "bonds_at_the_saddle": "F–H 1.16 Å", "log10_prefactor": 14.1}, {"step": "HF* → HF(g)", "times": "3/2", "rev-vdW-DF2": [0.32, 0.32, 10.9, 11.4, 11.7], "r²SCAN+rVV10": [0.41, 0.41, 9.9, 10.6, 11.0], "optB88-vdW": [0.32, 0.32, 10.8, 11.3, 11.6], "RPBE": [0.05, 0.05, 13.0, 13.1, 13.1], "log10_prefactor": 14.2}]}]}, "competing_reactions": {"fastest_steps_of_each_reactant_and_ligand": {"MoOF4*": [{"step": "MoOF4* → MoOF3* + F*, with no saddle by assumption", "values": "as above"}, {"step": "MoOF4* → MoF4* + O*", "rev-vdW-DF2": [-0.93, 0.13, 11.3, 11.6, 11.8], "r²SCAN+rVV10": [-0.98, 0.12, 11.4, 11.6, 11.8], "optB88-vdW": [-0.93, 0.12, 11.5, 11.7, 11.8], "RPBE": [-0.93, 0.1, 11.7, 11.9, 12.0], "bonds_at_the_saddle": "Mo–O 2.60 Å", "log10_prefactor": 12.7}, {"step": "MoOF4* → MoOF3* + F*", "rev-vdW-DF2": [-0.59, 0.18, 10.6, 10.9, 11.2], "r²SCAN+rVV10": [-0.57, 0.09, 11.5, 11.7, 11.8], "optB88-vdW": [-0.61, 0.17, 10.7, 11.0, 11.2], "RPBE": [-0.79, 0.37, 8.5, 9.2, 9.7], "bonds_at_the_saddle": "Mo–F 2.42 Å", "log10_prefactor": 12.5}, {"step": "MoOF4* → MoOF4(g)", "rev-vdW-DF2": [3.61, 3.61, -20.1, -13.5, -8.9], "r²SCAN+rVV10": [4.19, 4.19, -26.3, -18.6, -13.3], "optB88-vdW": [3.7, 3.7, -21.1, -14.4, -9.7], "RPBE": [2.01, 2.01, -3.1, 0.5, 3.0], "log10_prefactor": 18.2}], "chd*": [{"step": "chd* → cyclo[CH2CHCHCHCHCH]* + H*", "rev-vdW-DF2": [-0.6, 0.24, 11.7, 12.0, 12.2], "r²SCAN+rVV10": [-0.64, 0.27, 11.3, 11.7, 11.9], "optB88-vdW": [-0.58, 0.27, 11.3, 11.7, 11.9], "RPBE": [-0.53, 0.29, 11.2, 11.5, 11.8], "bonds_at_the_saddle": "C–H 1.52 Å", "log10_prefactor": 14.1}, {"step": "chd* → chd(g)", "rev-vdW-DF2": [2.67, 2.67, -10.8, -5.8, -2.3], "r²SCAN+rVV10": [3.04, 3.04, -14.8, -9.1, -5.1], "optB88-vdW": [2.45, 2.45, -8.4, -3.8, -0.6], "RPBE": [1.0, 1.0, 7.0, 8.9, 10.2], "log10_prefactor": 17.7}]}, "the_precursor_alone": {"about": "One dose and purge of the precursor on the clean face at 400 °C, in rev-vdW-DF2's simulation.", "gases_given_off_less_taken_up_per_nm2": {"MoOF4(g)": -6.8, "MoF5(g)": 2.8, "MoO2F2(g)": 0.8, "MoOF3(g)": 0.39, "MoF4(g)": 0.15}, "left_on_each_nm2": {"F*": 9.5, "O*": 4.8}, "doubt": "For its gases to leave at 400 °C, the model's crowding has to weaken their binding: MoF5's by at least 1.3 eV, MoO2F2's by at least 1.5 eV and MoOF3's by at least 1.5 eV. On a real face they may stay, or react in another way.", "one_of_its_routes": "MoOF4(g) → 1/5 Mo(s) + 4/5 MoF5(g) + O*", "steps": [{"step": "MoOF4(g) → MoOF4*", "values": "as above"}, {"step": "MoOF4* → MoF4* + O*", "times": "4/5", "values": "as above"}, {"step": "MoOF4* → MoOF3* + F*, with no saddle by assumption", "times": "1/5", "values": "as above"}, {"step": "MoOF3* → MoF3* + O*", "times": "1/5", "rev-vdW-DF2": [-0.43, 0.38, 8.9, 9.6, 10.1], "r²SCAN+rVV10": [-0.48, 0.34, 9.3, 9.9, 10.3], "optB88-vdW": [-0.42, 0.37, 9.0, 9.6, 10.1], "RPBE": [-0.37, 0.45, 8.1, 8.9, 9.5], "bonds_at_the_saddle": "Mo–O 2.86 Å", "log10_prefactor": 12.9}, {"step": "MoF3* → MoF2* + F*", "times": "1/5", "rev-vdW-DF2": [-0.44, 0.35, 9.0, 9.7, 10.1], "r²SCAN+rVV10": [-0.51, 0.34, 9.2, 9.8, 10.2], "optB88-vdW": [-0.47, 0.33, 9.2, 9.8, 10.3], "RPBE": [-0.25, 0.53, 7.1, 8.1, 8.8], "bonds_at_the_saddle": "Mo–F 2.26 Å", "log10_prefactor": 12.8}, {"step": "MoF2* → MoF* + F*", "times": "1/5", "rev-vdW-DF2": [0.3, 0.93, 4.0, 5.7, 6.9], "r²SCAN+rVV10": [0.25, 0.94, 3.9, 5.6, 6.8], "optB88-vdW": [0.3, 0.93, 4.0, 5.7, 7.0], "RPBE": [0.15, 0.79, 5.5, 6.9, 8.0], "bonds_at_the_saddle": "Mo–F 2.29 Å", "log10_prefactor": 13.9}, {"step": "MoF* → Mo* + F*", "times": "1/5", "values": "as above"}, {"step": "MoF4* + F* → MoF5*, with no saddle by assumption", "times": "4/5", "note": "Many starts of MoF5* fell apart as they relaxed on the learned potential PET-MAD, so the simulation lets it split and rejoin with no saddle, beside any path that has one. DFT didn't test that.", "reaction_energy_eV": {"rev-vdW-DF2": 0.63, "r²SCAN+rVV10": 0.6, "optB88-vdW": 0.64, "RPBE": 0.44}}, {"step": "MoF5* → MoF5(g)", "times": "4/5", "rev-vdW-DF2": [4.0, 4.0, -23.3, -16.0, -11.0], "r²SCAN+rVV10": [4.52, 4.52, -28.8, -20.6, -14.8], "optB88-vdW": [4.08, 4.08, -24.1, -16.7, -11.6], "RPBE": [2.62, 2.62, -8.6, -3.9, -0.6], "log10_prefactor": 19.2}, {"step": "Mo* → Mo(s)", "times": "1/5", "values": "as above"}]}, "by_thermodynamics": {"about": "Each reactant's most favourable overall reaction by itself or with the film, whatever its rate, among the calculated solids and this network's gases, by rev-vdW-DF2's free energy at 300 °C.", "MoOF4": "none", "chd": {"reaction": "12 Mo(s) + chd(g) → 6 Mo2C(s) + 4 H2(g)", "electronic energy, and free energy at 200, 300 and 400 °C with each gas at 1 bar, in eV": {"rev-vdW-DF2": [-3.73, -6.25, -6.57, -6.91], "r²SCAN+rVV10": [-3.1, -5.63, -5.95, -6.29], "optB88-vdW": [-3.42, -5.94, -6.26, -6.61], "RPBE": [-1.94, -4.47, -4.79, -5.13]}, "agreement": "The functionals agree on the sign at 300 °C, where they differ by up to 1.78 eV, or 30% of its mean size."}}, "decomposition_in_the_gas": {"method": "Single points in Gaussian bases in our DFT code, on PBE0-D3(BJ) structures, for the single steps that a search with the learned potential OrbMol-v2 found likeliest. Saddles have transition-state theory's rates, and bonds that break without one a ceiling, from rejoining at every collision. The rates are for 10 Pa of the vapour in 100 Pa of N2, and are forward ones alone, so less is lost where the products rejoin. Surfaces, chains and routes of several steps aren't counted, and can be far faster. Against 5 measured rates of silanes' and aluminium alkyls' eliminations at high pressure, the rates were off by a mean factor of 18.1 in ωB97M-V, 19.8 in PBE0-D3(BJ) and 86.0 in r²SCAN-D4. As free-energy barriers, in ωB97M-V, 8 differences between them of over 0.2 eV (0.68 on average) were 29% off, and 100% had the right sign. So ωB97M-V missed our pass mark (tenfold, with differences under 50% off and 85% right in sign). No transition metal's rate was checked, nor the slowing at low pressure. These rates aren't in the simulation.", "MoOF4": {"fastest_at_400_°C": "MoOF4 → MoOF3 + F", "log10 of a ceiling on the calculated channels' forward rate per second at 200, 300 and 400 °C": {"ωB97M-V": [-27.2, -19.4, -14.2], "PBE0-D3(BJ)": [-27.4, -19.6, -14.3], "r²SCAN-D4": [-32.3, -23.6, -17.5], "ωB97M(2)": [-28.7, -20.7, -15.2], "CCSD(T)": [-27.8, -19.9, -14.6]}}, "chd": {"fastest_at_400_°C": "chd → cyclo[CH2CHCHCHCHCH] + H", "doubts": ["A molecule with a ring or a multiple bond often falls apart fastest by a shift of hydrogen, a retro-ene step or its ring's opening, which the total lacks."], "log10 of a ceiling on the calculated channels' forward rate per second at 200, 300 and 400 °C": {"ωB97M-V": [-17.9, -11.9, -7.6], "PBE0-D3(BJ)": [-15.8, -10.2, -6.2], "r²SCAN-D4": [-14.8, -9.3, -5.4], "ωB97M(2)": [-18.4, -12.3, -7.9], "CCSD(T)": [-18.5, -12.3, -8.0]}}}}, "simulated_growth": {"about": "Simulated every 25 °C. Growth is the metal's atoms a nm² in the last cycle, and counts from 0.15. It's unlimited, as in chemical vapour deposition, if it's over 30 or if a dose of the precursor by itself still deposits over a quarter as much after 200 to 1,900 s of it, on the shared steps, which lack any traps or routes that this cycle's add. That deposit may then still be changing, by tenfold or more. What one reactant deposits otherwise is named at about that share, and etching is a net loss of the metal. Such rates assume an endless supply of gas. Self-limited growth needn't be saturated, since the cycle may clear the residues that stop a reactant by itself. A window is where growth is self-limited, the metal's share of the deposit is within 9 at.% of the film's, the precursor doesn't go on depositing with its residues, and no foreign solid is named. One is named only if it's favoured at the end of every dose (in unlimited growth, of the precursor's), among the elements and the incomplete set of compounds, nearly all binary, that were calculated. The face also has to hold over one atom a nm² of each of its foreign elements, even if only in whole ligands, so a solid may be favoured within a window too. Of several, the one that gains most for each of its atoms is named, though another may be more stable. Where the cycles swing, and no solid passes that test in all of them, one that passes it in over half of them is named. All four functionals put every checked deposition from a halide, a carbonyl or RuO4 too far uphill, by about half of its enthalpy's mean size, so a lack of growth, or etching, may be false even where they agree.", "doubt": "Up to 400 °C the film is etched as MoF4 in only some functionals (400 °C in RPBE), so that may be their error. Near or below the simulated amounts of O*, DFT's layers rebuild the face or react, so their saturation is unsure, and a real face may go on reacting.", "rev-vdW-DF2": {"outcomes": {"50 °C": "no growth of Mo", "75 to 650 °C": "no growth of Mo, with solid MoO2 favoured"}, "°C": [100, 150, 200, 250, 300, 350, 400], "Mo in a cycle": [0, 0, 0, 0, 0, 0, 0], "Mo from the precursor alone": [0, 0, 0, 0, 0, 0, 0], "at_400_°C_where_the_cycles_give_no_growth": {"left_on_each_nm2": {"F*": 9.5, "O*": 4.8}}}, "r²SCAN+rVV10": {"outcomes": {"50 °C": "no growth of Mo", "75 to 400 °C": "no growth of Mo, with solid MoF3 favoured", "425 to 650 °C": "no growth of Mo, with solid MoO2 favoured"}, "°C": [100, 150, 200, 250, 300, 350, 400], "Mo in a cycle": [0, 0, 0, 0, 0, 0, 0], "Mo from the precursor alone": [0, 0, 0, 0, 0, 0, 0], "at_400_°C_where_the_cycles_give_no_growth": {"left_on_each_nm2": {"F*": 11, "O*": 4.2}}}, "optB88-vdW": {"outcomes": {"50 to 625 °C": "no growth of Mo, with solid MoO2 favoured", "650 °C": "no growth of Mo, with solid C favoured"}, "°C": [100, 150, 200, 250, 300, 350, 400], "Mo in a cycle": [0, 0, 0, 0, 0, 0, 0], "Mo from the precursor alone": [0, 0, 0, 0, 0, 0, 0], "at_400_°C_where_the_cycles_give_no_growth": {"left_on_each_nm2": {"F*": 11, "O*": 3.6}}}, "RPBE": {"outcomes": {"50 to 250 °C": "no growth of Mo", "275 to 350 °C": "no growth of Mo, with solid MoF3 favoured", "375 °C": "no growth of Mo", "400 to 625 °C": "etching, with solid Mo2C favoured", "650 °C": "etching"}, "°C": [100, 150, 200, 250, 300, 350, 400], "Mo in a cycle": [0, 0, 0, 0, 0, 0, -0.74], "Mo from the precursor alone": [0, 0, 0, 0, 0, 0, 0], "where_the_layer_swings_from_cycle_to_cycle_so_that_the_last_ones'_mean_is_given": "400 to 475 °C", "at_375_°C_where_the_cycles_give_no_growth": {"left_on_each_nm2": {"F*": 11, "O*": 2.8}}}, "rev-vdW-DF2, if every adsorbate crowds every other": {"50 °C": "no growth of Mo", "75 to 650 °C": "no growth of Mo, with solid MoO2 favoured"}, "rev-vdW-DF2, if a metal atom can join or leave the film with one halogen, as at a kink": {"50 °C": "no growth of Mo", "75 to 500 °C": "no growth of Mo, with solid MoO2 favoured", "525 to 650 °C": "no growth of Mo, with solid C favoured"}}, "one_simulated_cycle": {"about": "Cycle 100 of rev-vdW-DF2's simulation at 400 °C, on each nm². Only the largest amounts are given.", "doses": [{"dose": "MoOF4", "gases_given_off_less_taken_up": {}, "left_after_its_purge": {"F*": 9.5, "O*": 4.8}}, {"dose": "chd", "gases_given_off_less_taken_up": {}, "left_after_its_purge": {"F*": 9.5, "O*": 4.8}}]}, "simulated_window_up_to_400_°C": {"rev-vdW-DF2": "none", "r²SCAN+rVV10": "none", "optB88-vdW": "none", "RPBE": "none", "agreement": "No functional has one.", "rev-vdW-DF2, if every adsorbate crowds every other": "none", "rev-vdW-DF2, if a metal atom can join or leave the film with one halogen, as at a kink": "none"}}